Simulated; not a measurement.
{"material": "amorphous SiO₂/largely crystalline HfO₂ with an oxide layer of 75% Zr and 25% Nd", "family": "dipole layers between amorphous silica and largely crystalline hafnia", "design": {"dopant": "Zr", "codopant": "Nd", "share": 25}, "added_cations_1e14_per_cm2": {"Nd": 1.81, "Zr": 5.44}, "method": "Learned potentials made this structure. NEP89 quenched the two films, and PET-MAD relaxed them, and then, with every mass set to 25 u, melted the middle of the stack at 5000 K, held it at 3200 K for 4.5 ps, cooled it to 1400 K in 9 ps and then to 100 K, and relaxed it. r²SCAN in our DFT code at 500 eV (PAW, Γ point, dipole correction) then relaxed it for up to 12 steps, towards 0.12 eV/Å. Atoms tagged 0 stayed where the potentials put them, and those tagged 2 moved as one body. The undoped stacks' and crystalline oxides' values were calculated beforehand in our DFT code, with the same PAW files. A threshold shift is the vacuum step of a blank, which is the same stack with a layer of HfO₂, less this stack's. The learned potential is poor for open 4f shells, so it melted La in place of Nd, and only the DFT relaxation tells the two apart. There Nd is trivalent, with its 4f electrons held in the core, so their levels are left out of the gap.", "check_against_measurements": "This method missed its check: for six elements, differences between mean shifts were 0.32 V off, where 0.25 was allowed and predicting no change gives 0.44. That supports a large change's direction, and not its size. The other quantities are unchecked. No measured shift was compared for Nd. No measured shift was compared for Zr.", "limits": "There is no silicon channel, gate metal or fixed charge, and the layer was put at the interface by hand. The potentials have no explicit long-range electrostatics. PET-MAD's energies favour large dipoles more than r²SCAN's do, so it probably exaggerates differences between layers. The slab's free faces can set its gap. The melt's height is fixed by an assumed volume for each oxide, which the added thickness mostly repeats.", "note": "This is one small glass. Its step scatters from glass to glass by 0.6 to 1.2 V, depending on the layer, so only the mean of many is a prediction. A state's shares are as our DFT code divides it among the atoms, and another division would give other shares.", "caution": "Some of these results are doubtful; see the notes after them.", "zero_of_the_shifts": "The blank only adds HfO₂ to HfO₂, which should shift nothing, yet its vacuum step lies 0.26 ± 0.05 V from that of the stack with no layer, for an unknown cause. So the zero of these shifts is unsure by about that much, and those from the blank were mostly more negative than the measured ones. This layer's mean shift is negative from the blank and positive from the stack with no layer, so the calculation doesn't show which way it moves a threshold.", "threshold_shift_of_all_cells_V": {"mean": -0.208, "standard_error": 0.073, "cells": 128, "mean_from_the_stack_with_no_layer": 0.056}, "r2SCAN": {"vacuum_step_hafnia_less_silica_eV": -0.856, "slab_gap_eV": 4.043, "highest_filled_state_shares": {"Si": 0.0, "O": 0.93, "Hf": 0.06, "Zr": 0.0, "Nd": 0.0}, "lowest_empty_state_shares": {"Si": 0.36, "O": 0.6, "Hf": 0.01, "Zr": 0.01, "Nd": 0.02}, "threshold_shift_V": -0.537, "largest_force_left_eV_per_angstrom": 0.222, "dopants": {"Nd": {"effective_coordination_number": 4.96, "oxygen_bond_angstrom": 2.361, "share_of_its_oxygens_on_Si": 0.64, "share_of_its_oxygens_on_Hf": 0.55}, "Zr": {"effective_coordination_number": 4.94, "oxygen_bond_angstrom": 2.05, "share_of_its_oxygens_on_Si": 0.41, "share_of_its_oxygens_on_Hf": 0.63}}, "Si_O_Si_bridges": 36, "oxygens_on_one_Si": 23, "O_O_bonds": 0}, "structure_from_the_learned_potentials": {"cell_angstrom": [10.5, 10.5, 29.0], "elements": "Si O O O O O O O O O Si Si O Si O O O O O Si O O Si Si Si O O Si O O O O O Si Si Si Si O O O Si O Si O O Si O Si O O O O O O O Si Si O O Si O Si Si O O Si O O O O O Si Hf Hf O Hf Hf O O O Hf O Hf O O O O O O O O O O O Hf Hf O O O O O O O O O O O Hf O O O Hf O Hf Hf O Hf O O Hf O Hf Hf O O Hf O O Hf O O Hf Hf O Hf O O O Hf O Hf O O Hf O O O O Zr Zr Zr Nd O O O Zr Nd O O O O O Zr O O O Zr", "tags": "01001000000011111010000110011010001111010101011010101011001001100001111011121212221222222221112211222112122112121211121212221112211121211112122111111111111111111111111", "positions_angstrom": [[1.001, 0.464, 6.168], [0.688, 9.536, 10.186], [0.733, 9.462, 5.541], [10.414, 1.648, 5.826], [5.24, 8.043, 15.378], [9.079, 9.995, 8.505], [3.467, 5.588, 7.38], [7.79, 6.24, 5.18], [2.524, 7.428, 5.554], [0.857, 7.606, 7.492], [3.625, 1.691, 6.631], [9.263, 5.832, 5.762], [1.446, 0.758, 13.874], [6.17, 8.623, 16.563], [7.581, 2.407, 12.79], [0.724, 10.009, 16.056], [8.146, 6.754, 11.186], [1.061, 4.887, 7.729], [2.981, 8.373, 12.664], [0.24, 6.236, 8.122], [2.949, 3.075, 7.118], [9.174, 3.035, 7.859], [0.988, 7.881, 5.89], [8.967, 5.574, 10.466], [3.594, 2.981, 10.451], [4.939, 6.402, 5.231], [7.831, 2.153, 5.801], [1.758, 0.656, 15.484], [10.318, 6.174, 9.712], [4.55, 7.909, 7.312], [4.332, 10.18, 10.283], [6.599, 3.22, 7.859], [0.977, 0.293, 7.773], [2.572, 4.368, 7.992], [8.664, 2.805, 11.653], [0.116, 10.02, 8.853], [3.84, 4.493, 13.184], [7.5, 9.092, 10.372], [10.41, 6.859, 5.17], [3.586, 5.017, 16.447], [3.802, 6.824, 6.346], [8.093, 2.455, 10.161], [9.294, 2.764, 6.236], [7.992, 4.896, 9.373], [5.089, 1.95, 5.964], [6.839, 7.687, 10.874], [3.022, 4.2, 9.512], [7.906, 3.385, 8.836], [2.383, 1.973, 10.668], [3.947, 0.714, 7.865], [7.096, 7.544, 17.294], [9.305, 6.053, 7.386], [3.215, 0.438, 16.088], [6.349, 5.993, 7.341], [4.886, 2.218, 9.781], [8.879, 2.799, 16.959], [7.565, 9.588, 8.835], [6.233, 4.165, 5.405], [6.928, 5.272, 16.156], [6.339, 5.727, 5.735], [6.504, 0.295, 8.61], [4.939, 0.671, 9.187], [2.122, 7.114, 13.363], [2.498, 0.951, 5.72], [7.126, 8.416, 7.816], [6.422, 2.822, 6.272], [9.533, 4.225, 5.51], [2.917, 5.785, 12.868], [5.864, 7.16, 9.668], [10.025, 2.048, 12.099], [5.26, 4.96, 13.807], [5.906, 7.376, 8.047], [1.606, 2.684, 19.708], [8.836, 3.503, 19.66], [10.451, 9.52, 20.171], [8.869, 7.044, 23.402], [5.614, 8.328, 19.676], [1.865, 8.299, 21.817], [2.261, 6.367, 19.141], [1.868, 0.324, 22.012], [3.618, 9.711, 22.301], [5.368, 8.299, 21.819], [6.893, 5.656, 18.192], [0.121, 5.895, 23.825], [3.618, 3.088, 23.772], [8.868, 5.572, 22.016], [0.118, 8.334, 23.774], [5.366, 3.048, 21.816], [7.114, 3.087, 23.771], [7.117, 8.337, 23.777], [3.619, 0.648, 23.826], [1.944, 3.931, 18.077], [5.008, 6.586, 18.768], [7.678, 3.395, 17.887], [3.618, 4.459, 22.301], [0.118, 9.709, 22.304], [8.95, 0.561, 14.522], [8.882, 5.715, 18.741], [0.119, 3.086, 23.77], [7.117, 0.647, 23.83], [1.868, 3.049, 21.816], [7.498, 1.833, 19.897], [1.105, 2.11, 15.901], [3.619, 5.897, 23.828], [3.637, 9.196, 20.059], [8.867, 8.299, 21.819], [5.37, 0.323, 22.012], [1.619, 8.221, 19.675], [9.724, 7.979, 15.541], [5.367, 5.573, 22.012], [10.058, 3.622, 17.738], [7.118, 9.71, 22.306], [5.377, 4.074, 18.069], [1.87, 7.044, 23.399], [5.67, 2.789, 19.674], [8.964, 1.193, 17.356], [8.995, 7.774, 19.675], [8.867, 0.323, 22.016], [10.2, 1.852, 19.815], [5.369, 1.794, 23.399], [7.234, 9.592, 20.193], [8.868, 1.795, 23.401], [5.368, 7.044, 23.402], [7.116, 5.898, 23.826], [3.641, 3.817, 20.103], [1.158, 7.951, 16.355], [7.044, 4.389, 20.184], [0.119, 0.647, 23.826], [1.869, 1.796, 23.399], [0.218, 4.278, 20.186], [0.13, 6.855, 20.353], [3.661, 5.113, 18.481], [7.117, 4.46, 22.301], [2.376, 8.755, 17.79], [0.119, 4.46, 22.3], [4.858, 1.257, 18.878], [0.459, 4.072, 14.264], [8.82, 9.309, 18.165], [0.406, 5.554, 18.514], [1.871, 5.574, 22.009], [1.818, 4.057, 15.834], [3.614, 8.338, 23.771], [8.867, 3.048, 21.817], [10.287, 2.117, 14.078], [2.454, 7.488, 14.917], [0.169, 7.605, 18.128], [5.31, 9.265, 17.809], [9.13, 4.433, 11.644], [3.559, 10.483, 18.069], [8.844, 0.385, 19.44], [5.386, 4.211, 15.661], [2.364, 10.497, 11.554], [5.946, 2.309, 15.395], [8.847, 3.021, 15.368], [7.032, 9.832, 15.812], [9.066, 9.787, 16.2], [9.5, 5.85, 14.412], [5.453, 10.449, 13.457], [7.143, 7.034, 19.926], [6.073, 7.79, 12.268], [0.541, 6.926, 13.176], [2.111, 0.993, 18.951], [6.907, 1.125, 14.25], [4.083, 3.644, 11.839], [3.186, 3.589, 14.386], [0.754, 5.782, 16.36], [4.847, 8.611, 13.542]]}, "structure_after_r2SCAN": {"cell_angstrom": [10.5, 10.5, 29.0], "elements": "Si O O O O O O O O O Si Si O Si O O O O O Si O O Si Si Si O O Si O O O O O Si Si Si Si O O O Si O Si O O Si O Si O O O O O O O Si Si O O Si O Si Si O O Si O O O O O Si Hf Hf O Hf Hf O O O Hf O Hf O O O O O O O O O O O Hf Hf O O O O O O O O O O O Hf O O O Hf O Hf Hf O Hf O O Hf O Hf Hf O O Hf O O Hf O O Hf Hf O Hf O O O Hf O Hf O O Hf O O O O Zr Zr Zr Nd O O O Zr Nd O O O O O Zr O O O Zr", "tags": "01001000000011111010000110011010001111010101011010101011001001100001111011121212221222222221112211222112122112121211121212221112211121211112122111111111111111111111111", "positions_angstrom": [[1.001, 0.464, 6.168], [0.675, 9.699, 10.236], [0.733, 9.462, 5.541], [10.414, 1.648, 5.826], [5.85, 7.935, 15.316], [9.079, 9.995, 8.505], [3.467, 5.588, 7.38], [7.79, 6.24, 5.18], [2.524, 7.428, 5.554], [0.857, 7.606, 7.492], [3.625, 1.691, 6.631], [9.263, 5.832, 5.762], [1.979, 0.747, 13.71], [6.829, 8.563, 16.413], [7.752, 2.337, 12.732], [1.344, 10.036, 15.904], [8.17, 6.793, 11.109], [1.061, 4.887, 7.729], [3.254, 8.406, 12.422], [0.24, 6.236, 8.122], [2.949, 3.075, 7.118], [9.174, 3.035, 7.859], [0.988, 7.881, 5.89], [8.974, 5.586, 10.448], [3.773, 3.057, 10.498], [4.939, 6.402, 5.231], [7.831, 2.153, 5.801], [2.377, 0.665, 15.31], [10.335, 6.184, 9.706], [4.55, 7.909, 7.312], [4.41, 10.169, 10.236], [6.599, 3.22, 7.859], [0.977, 0.293, 7.773], [2.572, 4.368, 7.992], [8.804, 2.832, 11.622], [0.097, 10.099, 8.884], [4.455, 4.555, 13.067], [7.487, 9.115, 10.371], [10.41, 6.859, 5.17], [4.328, 5.032, 16.239], [3.802, 6.824, 6.346], [8.184, 2.458, 10.148], [9.294, 2.764, 6.236], [7.994, 4.896, 9.364], [5.089, 1.95, 5.964], [6.839, 7.695, 10.865], [2.982, 4.121, 9.51], [7.906, 3.385, 8.836], [2.689, 2.074, 11.113], [3.947, 0.714, 7.865], [7.801, 7.545, 17.172], [9.305, 6.053, 7.386], [3.85, 0.361, 15.85], [6.349, 5.993, 7.341], [4.942, 2.23, 9.702], [9.584, 2.838, 16.791], [7.565, 9.588, 8.835], [6.233, 4.165, 5.405], [7.757, 5.288, 15.956], [6.339, 5.727, 5.735], [6.504, 0.295, 8.61], [4.971, 0.688, 9.155], [2.579, 7.16, 13.261], [2.498, 0.951, 5.72], [7.126, 8.416, 7.816], [6.422, 2.822, 6.272], [9.533, 4.225, 5.51], [3.492, 5.857, 12.969], [5.855, 7.169, 9.663], [10.231, 2.162, 12.018], [5.922, 4.937, 13.64], [5.906, 7.376, 8.047], [2.388, 2.698, 19.522], [9.601, 3.498, 19.493], [11.216, 9.53, 19.987], [9.641, 7.042, 23.213], [6.374, 8.324, 19.507], [2.638, 8.296, 21.628], [3.017, 6.393, 18.923], [2.641, 0.321, 21.823], [4.39, 9.708, 22.112], [6.14, 8.296, 21.63], [7.644, 5.666, 18.063], [0.893, 5.892, 23.636], [4.39, 3.085, 23.583], [9.64, 5.569, 21.827], [0.89, 8.332, 23.585], [6.139, 3.045, 21.627], [7.886, 3.084, 23.582], [7.89, 8.334, 23.588], [4.392, 0.645, 23.637], [2.688, 3.931, 17.882], [5.752, 6.58, 18.637], [8.4, 3.416, 17.75], [4.39, 4.457, 22.112], [0.89, 9.706, 22.115], [9.495, 0.669, 14.402], [9.638, 5.744, 18.555], [0.891, 3.083, 23.581], [7.889, 0.644, 23.641], [2.641, 3.046, 21.627], [8.254, 1.829, 19.722], [1.796, 2.124, 15.756], [4.391, 5.894, 23.639], [4.393, 9.218, 19.873], [9.639, 8.296, 21.63], [6.142, 0.32, 21.823], [2.376, 8.234, 19.5], [10.327, 7.995, 15.503], [6.139, 5.571, 21.824], [10.775, 3.667, 17.544], [7.89, 9.707, 22.117], [6.135, 4.12, 17.861], [2.642, 7.041, 23.21], [6.439, 2.794, 19.45], [9.665, 1.238, 17.173], [9.749, 7.78, 19.504], [9.639, 0.32, 21.828], [10.971, 1.864, 19.604], [6.141, 1.792, 23.21], [8.006, 9.581, 20.007], [9.64, 1.792, 23.212], [6.14, 7.042, 23.213], [7.889, 5.895, 23.637], [4.404, 3.816, 19.896], [1.784, 8.006, 16.213], [7.803, 4.393, 19.999], [0.891, 0.644, 23.637], [2.641, 1.793, 23.21], [0.991, 4.277, 19.999], [0.894, 6.858, 20.191], [4.403, 5.122, 18.273], [7.889, 4.458, 22.112], [3.062, 8.802, 17.609], [0.891, 4.457, 22.111], [5.613, 1.303, 18.603], [1.132, 4.075, 14.132], [9.563, 9.338, 17.986], [1.161, 5.568, 18.36], [2.643, 5.571, 21.82], [2.53, 4.048, 15.633], [4.386, 8.335, 23.582], [9.639, 3.046, 21.628], [10.888, 2.178, 13.883], [3.145, 7.741, 14.733], [0.897, 7.62, 17.991], [6.013, 9.254, 17.659], [9.187, 4.464, 11.622], [4.29, 10.493, 17.857], [9.61, 0.39, 19.267], [6.15, 4.251, 15.495], [2.523, 10.4, 11.439], [6.583, 2.302, 15.417], [9.541, 3.154, 15.215], [7.664, 9.774, 15.654], [9.7, 9.849, 16.022], [10.074, 5.762, 14.643], [5.818, 10.404, 13.555], [7.9, 7.026, 19.774], [6.108, 7.778, 12.269], [1.025, 6.891, 13.254], [2.877, 1.009, 18.766], [7.344, 1.029, 14.207], [4.571, 3.926, 11.599], [3.859, 3.534, 14.204], [1.5, 5.823, 16.202], [5.042, 8.632, 13.645]]}, "notes_on_the_results": {"known_limit": "Where our DFT code holds a lanthanide's 4f shell in the core, it uses pslibrary's PAW files with an added f projector. That projector was set by agreement with VASP, so a repeat in VASP isn't wholly independent. "}, "run_times": ["melt and quench of 2 cells with the learned potential PET-MAD, 64 runs (167 atoms): 2,151 to 5,577 s each on 4 vCPUs (AMD EPYC, Intel Xeon).", "r²SCAN relaxation in our DFT code, 128 runs (167 atoms): 138 to 775 s each on 16 vCPUs (AMD EPYC, Intel Xeon).", "HSE06 single point in our DFT code, 4 runs (167 atoms): 468 to 963 s each on 16 vCPUs (AMD EPYC, Intel Xeon)."]}